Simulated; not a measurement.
{"formula": "Sr2RhIrO6", "space_group": "C2/m", "property": "band gap", "method": {"name": "HSE06, without phonons or spin–orbit coupling", "program": "our DFT code", "known_error": "In our one test on a magnet of a 4d or 5d metal HSE06's gap was about 2 eV wider than the measured one, and in 44 magnetic insulators of 3d metals it missed by 0.7 eV on average."}, "notes": ["Whether the gap is direct is judged in the zone of the magnetic cell, which is twice as large as the crystal's primitive cell and folds its bands.", "HSE06 with spin–orbit coupling isn't set up here for magnets.", "Spin–orbit coupling, which is left out, may change this gap.", "An atomic sphere holds only a third to three quarters of a 4d or 5d ion's spin.", "The remaining notes are on the crystal's structure and ground state.", "Without a U, r²SCAN can turn an insulating oxide or halide with moments into a metal.", "r²SCAN can give a metal moments that are too large, or that the real one lacks, and can choose the wrong order."], "caution": "Some of these results are doubtful; see the notes after them.", "values": {"band_gap_eV": 0.95, "gap_type": "indirect", "least_direct_gap_eV": 1.07, "band_gap_with_spin_orbit_eV": null, "sizes_of_the_largest_moments_within_atomic_spheres_μB": {"Ir": 0.85, "O": 0.12}}, "structure": {"cell": {"a": 9.652, "b": 5.52, "c": 5.665, "beta": 125.68}, "sites": [["Sr", "4i", 0.2513, 0, 0.7442], ["Rh", "2a", 0, 0, 0], ["Ir", "2d", 0, 0.5, 0.5], ["O", "4i", 0.2537, 0, 0.1726], ["O", "8j", 0.0469, 0.2507, 0.3048]], "relaxed_in": "r²SCAN", "starting_structure": "a calculated one from the Alexandria database"}, "ground_state": {"method": "r²SCAN", "program": "our DFT code", "energy_above_hull_meV_per_atom": 26, "band_gap_eV": 0.0, "magnetic_order": "antiferromagnetic"}, "repeats": [{"of": "relaxation and ground state", "report": ["Where the record gives no value, any figure that this repeat has for it isn't a value either.", "VASP relaxed Sr₂RhIrO₆ again in r²SCAN, from our DFT code's structure but with its own starting spins, with VASP's own PAW files and energies of the elements. Our DFT code's values are in brackets.", "It has space group C2/m, with a = 9.652 Å (9.652 Å), b = 5.520 Å (5.520 Å), c = 5.665 Å (5.665 Å), β = 125.68° (125.68°), and no atom shifted by more than 0.002 Å within the cell.", "Formation energy: −1.845 eV per atom (−1.835).", "Volume: 12.26 Å³ per atom (12.26).", "Gap in HSE06: 0.97 eV (0.95).", "Gap in r²SCAN: 0.00 eV (0.00).", "Net moment: 0.00 μB per formula unit (0.00).", "Largest site moment: 0.72 μB (0.71).", "Magnetism: antiferromagnetic, with no net moment. Spins are parallel out to 5.52 Å, and opposed in all of the Ir–Ir pairs at 5.56 Å and in none at 5.58 Å. The moments within atomic spheres, whose radii are about 0.4 of each atom's shortest bond and so grow with it, are Ir ±0.72, O1 ±0.12, O2 ±0.11 μB.", "This is the lowest state found from 11 collinear starts. On the structure relaxed from parallel spins, rougher runs with fewer k-points give the states these energies in meV per Ir, by the share of Ir–Ir pairs that are opposed: this order (none at 5.51 Å, all at 5.56 Å, none at 5.58 Å and all at 5.67 Å), −9.0; none at 5.51 Å, none at 5.56 Å, all at 5.58 Å and all at 5.67 Å, −4.9; parallel, 0; all at 5.51 Å, half at 5.56 Å, half at 5.58 Å and none at 5.67 Å, +5.3. With each relaxed and with the full k-points, this state lies 10.2 meV per Ir below parallel spins. The list leaves out further states, from +10.7 up.", "For the gap, VASP ran HSE06 on a coarse k-mesh. Its gap is corrected by the change in our DFT code's from that mesh to the ground state's, which is −0.02 eV."], "run_times": {"this_calculation": ["The learned potential PET-OMat, finite-difference Hessian to precondition DFT's relaxation, 4 runs: from 12 s to 13 s (both of those: 10 atoms) on 4 vCPUs, summing to 50 s.", "Our DFT code, HSE06 single point with band energies (20 atoms, 3 k-points, bands at 3 k-points, spin-polarised): 12 s on 16 vCPUs (AMD EPYC)."]}}, {"of": "a hybrid functional", "report": ["Where the record gives no value, any figure that this repeat has for it isn't a value either.", "VASP repeated HSE06 on the ground state's structure, at the same band edges, and found a gap of 0.97 eV. It ran on a coarse k-mesh. Its gap is corrected by the change in our DFT code's from that mesh to a finer one, which is −0.02 eV and is included in that figure.", "Moments in HSE06: Ir 0.85 (0.71 before) μB, with a net moment of 0.00 μB per formula unit."], "run_times": {"this_calculation": ["Our DFT code, HSE06 single point with band energies (20 atoms, 3 k-points, bands at 3 k-points, spin-polarised): 15 s on 16 vCPUs (AMD EPYC)."]}}], "notes_on_the_results": {"notes": ["HSE06 can hold up moments and open a false gap in a compound of a 4d or 5d metal that is really a metal, as many ruthenates and molybdates are.", "The structure was relaxed as a metal's, since r²SCAN leaves it no gap.", "The remaining notes are on the crystal's structure and ground state.", "Another structure of this formula, one built by analogy with a form of Ca₂RhIrO₆, in space group C2/m too but with its atoms arranged differently, lies 26 meV per atom below the crystal.", "The ground state leaves out spin–orbit coupling, which is strong on Ir, and can change or remove the moments, and with them the order and any gap.", "A further run with spin–orbit coupling ended with markedly other moments than the ground state's, which may or may not be the coupling's doing."]}, "run_times": {"this_property": ["Our DFT code, HSE06 single point with band energies, 5 runs (20 atoms, 64 k-points, spin-polarised): from 74 s (bands at 10 k-points) to 2.8 min (bands at 17 k-points) on 16 vCPUs, summing to 9.7 min.", "Our DFT code, PBEsol+U single point, 6 runs (20 atoms, 15 k-points, spin-polarised): 10 to 16 s each on 4 vCPUs (Intel Xeon), summing to 83 s.", "Our DFT code, PBEsol+U search for the lowest filling of the orbitals (20 atoms, 15 k-points, spin-polarised, light settings): 60 s on 4 vCPUs (Intel Xeon).", "Together these used 2.8 vCPU-hours."]}}